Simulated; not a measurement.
{"what": "The passage of one Zr atom through graphene with a divacancy whose 4 rim atoms each carry one H.", "series": ["Metals through graphene with a divacancy whose 4 rim atoms each carry one H (the metal changes)", "Zr through openings in graphene (the opening changes)"], "method": "Plane-wave PAW DFT in our DFT code, with a smooth cutoff about 510 eV, Gaussian smearing of 0.05 eV, a dipole correction and a search for lower electronic states at each minimum and top. Structures, and every value that names no other method, are from r²SCAN+rVV10 on a shifted 2×2 k-mesh, at its own lattice constant. The values of HSE06+rVV10, rev-vdW-DF2, RPBE are single points at those structures, and not their own minima or saddles. HSE06's rVV10 has our DFT code's own fitted damping. RPBE has no dispersion. Each value under energies includes the change that r²SCAN+rVV10 gave on a shifted 4×4 k-mesh. The periodic cell is neutral, with one guest, and the sheet free-standing, with no substrate, metal film or field. Energies are static, with no zero-point or thermal terms, and with collinear spin and no spin–orbit coupling.", "search": "The learned potential PET-MAD-S 1.6 proposed the structures: it dropped the atom on up to ten spots of each face (or of one, where they're alike) and put it at 16 random places in the sheet, all within 2.5 Å of the defect's middle, and relaxed 15 ways through, of which 1 had its minima relaxed in DFT. The minima and tops given here were then relaxed in r²SCAN+rVV10, with every atom free and the cell fixed, the tops by a climbing elastic band. The atom was also dropped into the widest channel in r²SCAN+rVV10 itself. The path is the lowest over all those hops, which may be joined through copies by symmetry. Hops that looked far lower than the highest weren't climbed. No path was tried on which the atom stays behind in place of one of the sheet's, so a lower route may exist.", "lab_check": "The barriers are unchecked, as we found no measured one for a metal's passage through a known opening. Against related measurements, mostly on supported sheets or bulk crystals, r²SCAN+rVV10 missed two of our marks. Taking a top under the free atom's energy plus 0.3 eV as passable, it gave 4 of 5 reported outcomes (3 of them inferred with DFT's help), but not the only one that was blocked, Au at bilayer silica. For K on graphene it gave a binding 46% (0.46 eV) stronger, and a height just over 7% lower, than those on graphite, against marks of 25% and 7%. It met our marks on 6 bond lengths in graphene's holes (1.2% off on average; 4 are EXAFS fits of N-doped carbon powders) and on adatoms' sites and magnetism (5 of 6 right, but not Co's site).", "known_errors": "The search can miss a lower path or minimum. A second one, with other random starts and twice the effort, moved 5 of 58 random cases' barriers by over 0.1 eV: one down by 0.4 eV (53%), and four up by 8 to 14%. Another learned potential led DFT to a barrier over 0.1 eV lower in 2 of 27 (by 4 to 5%), and to such a deeper minimum in 1 of 28 (by 7% of its binding). Cells about twice as large moved 10 barriers by 0.05 eV on average (1.5% of their mean, but 45% of the smallest), and their binding energies by up to 7%, though the cases that depend most on the k-mesh weren't among them. In 4 cases VASP, on the same structures, differed by up to 0.02 eV in the barrier (at most 8%) and up to 0.13 eV in the binding energy (29% of that one).", "definitions": "A minimum counts if the guest has pulled none of the sheet's atoms from its place and lies within 3.3 Å of the defect's axis, or else only where no other was found. A landing is the lowest such one that an atom dropped from that side relaxed into, which can lie within the sheet, or at which the proposed paths stopped at over 0.5 Å from the middle on that side, if the way from there has the same top. A barrier is the path's top over that landing, so it leaves out the energy to get away again afterwards. The binding energy is the free atom's and the empty sheet's, less that of the deepest minimum that counts, which needn't lie on the path. A height is over the sheet's middle plane, as that lies about the atom. The solid metal is hcp Zr.", "empty_sheet": {"cell": "C70H4", "unstrained_lattice_constant_A": 2.455, "faces_are_alike": true, "widest_straight_channel_radius_to_the_nuclei_A": 1.35, "buckling_A": 1.16, "cell_moment_muB": {"r²SCAN+rVV10": 0.0, "HSE06+rVV10": 0.0, "rev-vdW-DF2": 0.0, "RPBE": 0.0}, "work_function_of_the_upper_face_eV": 4.27, "about": "This is the lowest form that was found from starts near the plain cut. One whose atoms have hopped to other sites could be lower.", "largest_move_as_the_opening_relaxed_A": 1.48}, "free_atom_moment_muB": {"r²SCAN+rVV10": 4.0, "HSE06+rVV10": 4.0, "rev-vdW-DF2": 2.0, "RPBE": 2.0}, "outcome": "In r²SCAN+rVV10 the opening holds the atom 1.6 eV more tightly than the perfect sheet does, so getting away costs more than passing.", "energies": {"barrier_from_above_eV": {"r²SCAN+rVV10": 1.28, "HSE06+rVV10": 1.36, "rev-vdW-DF2": 1.25, "RPBE": 1.3}, "binding_energy_eV": {"r²SCAN+rVV10": 3.49, "HSE06+rVV10": 3.8, "rev-vdW-DF2": 3.91, "RPBE": 3.06}, "top_over_the_free_atom_eV": {"r²SCAN+rVV10": -1.97, "HSE06+rVV10": -2.16, "rev-vdW-DF2": -2.44, "RPBE": -1.56}, "top_over_the_deepest_minimum_eV": {"r²SCAN+rVV10": 1.53, "HSE06+rVV10": 1.64, "rev-vdW-DF2": 1.47, "RPBE": 1.5}, "deepest_minimum_over_the_solid_metal_eV": {"r²SCAN+rVV10": 2.47}, "top_over_the_solid_metal_eV": {"r²SCAN+rVV10": 3.99}, "deepest_minimum_over_an_adatom_on_the_perfect_sheet_eV": {"r²SCAN+rVV10": -1.63, "HSE06+rVV10": -1.79, "rev-vdW-DF2": -1.76, "RPBE": -1.68}, "top_over_an_adatom_on_the_perfect_sheet_eV": {"r²SCAN+rVV10": -0.1, "HSE06+rVV10": -0.15, "rev-vdW-DF2": -0.29, "RPBE": -0.17}}, "agreement": {"barrier_from_above": "The 4 functionals span 0.11 eV (9% of r²SCAN+rVV10's value), and agree on the sign.", "binding_energy": "The 4 functionals span 0.85 eV (24% of r²SCAN+rVV10's value), and agree on the sign.", "top_over_the_free_atom": "The 4 functionals span 0.88 eV (45% of r²SCAN+rVV10's value), and agree on the sign."}, "rates": {"about": "log₁₀ of the passages a second of an atom at the upper landing, by Arrhenius's law with an assumed, and not calculated, attempt frequency of 10¹³ per second. It leaves out getting away on the far side, and the atom's leaving by easier ways.", "at_100_C": {"r²SCAN+rVV10": -4.3, "HSE06+rVV10": -5.4, "rev-vdW-DF2": -3.9, "RPBE": -4.6, "spread_in_decades": 1.5}, "at_400_C": {"r²SCAN+rVV10": 3.4, "HSE06+rVV10": 2.8, "rev-vdW-DF2": 3.6, "RPBE": 3.3, "spread_in_decades": 0.8}}, "landing_from_above": {"height_A": 1.08, "nearest_neighbours_A": {"H": [2.22, 2.25], "C": [2.24, 2.25, 2.29, 2.34, 2.48, 2.52]}, "guest_hirshfeld_moment_muB": 0.0, "guest_bader_charge_e": 1.78, "largest_move_of_a_sheet_atom_A": 1.74, "cell_moment_muB": {"r²SCAN+rVV10": 0.0, "HSE06+rVV10": 0.0, "rev-vdW-DF2": 0.0, "RPBE": 0.0}, "work_function_of_the_upper_face_eV": 3.64}, "deepest_minimum": {"height_A": 0.9, "nearest_neighbours_A": {"C": [2.26, 2.26, 2.26, 2.26]}, "guest_hirshfeld_moment_muB": 0.0, "guest_bader_charge_e": 1.77, "largest_move_of_a_sheet_atom_A": 2.58, "cell_moment_muB": {"r²SCAN+rVV10": 0.0, "HSE06+rVV10": 0.0, "rev-vdW-DF2": 0.0, "RPBE": 0.0}, "work_function_of_the_upper_face_eV": 3.73}, "top_of_the_path": {"height_A": 0.14, "nearest_neighbours_A": {"C": [2.1, 2.1, 2.27, 2.27, 2.45, 2.45], "H": [2.14, 2.15, 2.15, 2.15]}, "guest_hirshfeld_moment_muB": 0.0, "guest_bader_charge_e": 1.73, "largest_move_of_a_sheet_atom_A": 1.15, "cell_moment_muB": {"r²SCAN+rVV10": 0.0, "HSE06+rVV10": 0.0, "rev-vdW-DF2": 0.0, "RPBE": 0.0}, "work_function_of_the_upper_face_eV": 3.95, "energy_of_bending_the_sheet_alone_eV": 3.29}, "lower_minimum_with_an_atom_of_the_sheet_out_of_its_place": {"under_the_deepest_that_counts_eV": 0.51, "height_A": -1.19, "from_the_axis_A": 0.46, "nearest_neighbours_A": {"H": [1.88, 2.23], "C": [2.23, 2.28, 2.29, 2.34, 2.65, 2.67]}, "sheet_bonds_opened": ["C–H from 1.08 to 3.46 Å"]}, "path": {"about": "From above to below, in r²SCAN+rVV10, without the finer mesh. Energies count from the landing from above, and the images' include the smearing's entropy.", "steps": [{"minimum_eV": 0.0, "height_A": 1.08, "nearest_neighbours_A": {"H": [2.22, 2.25], "C": [2.24, 2.25, 2.29, 2.34, 2.48, 2.52]}}, {"hop": "climbed", "top_eV": 1.29, "images_height_A": [1.08, 1.12, 0.14, -1.29, -1.08], "images_eV": [0.0, 0.28, 1.29, -0.4, 0.0], "images_cell_moment_muB": [0, 0, 0, 0, 0], "its_dips_relaxed": [{"minimum_eV": -0.78, "height_A": -1.19, "nearest_neighbours_A": {"H": [1.88, 2.23], "C": [2.23, 2.28, 2.29, 2.34, 2.65, 2.67]}}]}, {"minimum_eV": 0.0, "height_A": -1.08, "nearest_neighbours_A": {"H": [2.22, 2.25], "C": [2.24, 2.25, 2.29, 2.34, 2.48, 2.52]}}], "crosses_this_far_from_the_axis_A": 0.2, "higher_paths_tops_eV": [1.31]}, "structures": {"about": "Cartesian positions in Å, from r²SCAN+rVV10, of the guest and of 24 of the sheet's atoms about its way.", "cell": [[14.728, 0.0, 0.0], [-7.364, 12.755, 0.0], [0.0, 0.0, 14.0]], "empty": ["C -1.83 2.49 0.25", "C -0.61 1.87 0.58", "C -1.84 3.91 0.16", "C 0.61 -1.87 -0.58", "C 1.83 -2.49 -0.25", "C 1.92 0.40 0.58", "C 3.07 -0.34 0.25", "C 0.61 2.52 0.52", "C 1.87 1.79 0.52", "C 0.62 3.92 0.30", "C 3.05 -1.76 0.00", "C 4.30 0.36 0.16", "C 3.08 2.50 0.30", "C -3.08 -2.50 -0.30", "C -3.07 0.34 -0.25", "C -1.92 -0.40 -0.58", "C -3.05 1.76 0.00", "C -0.62 -3.92 -0.30", "C -1.87 -1.79 -0.52", "C -0.61 -2.52 -0.52", "H -1.04 0.14 -0.86", "H -0.64 0.83 0.86", "H 1.04 -0.14 0.86", "H 0.64 -0.83 -0.86"], "landing_from_above": ["Zr -0.23 -0.47 0.81", "C -1.83 2.47 0.21", "C -0.60 1.75 0.61", "C -1.83 3.87 0.19", "C 0.60 -1.87 -0.81", "C 1.85 -2.51 -0.42", "C 1.80 0.41 0.05", "C 3.05 -0.35 -0.06", "C 0.65 2.52 0.46", "C 1.85 1.82 0.34", "C 0.63 3.92 0.38", "C 3.06 -1.77 -0.23", "C 4.27 0.34 0.11", "C 3.09 2.50 0.34", "C -3.08 -2.51 -0.19", "C -3.05 0.34 -0.21", "C -1.86 -0.37 -0.72", "C -3.04 1.75 0.00", "C -0.62 -3.94 -0.23", "C -1.86 -1.82 -0.49", "C -0.64 -2.55 -0.54", "H -1.46 0.02 -1.66", "H -0.75 1.49 1.72", "H 1.13 0.30 -0.81", "H 0.64 -1.26 -1.71"], "deepest_minimum": ["Zr 0.00 -0.01 0.55", "C -1.84 2.51 -0.29", "C -0.56 1.85 -0.60", "C -1.84 3.89 -0.01", "C 0.56 -1.86 -0.61", "C 1.84 -2.51 -0.29", "C 1.89 0.44 -0.60", "C 3.09 -0.34 -0.29", "C 0.66 2.54 -0.16", "C 1.87 1.84 -0.16", "C 0.63 3.92 0.14", "C 3.07 -1.77 -0.23", "C 4.29 0.35 -0.01", "C 3.08 2.50 0.14", "C -3.08 -2.50 0.14", "C -3.09 0.34 -0.29", "C -1.89 -0.44 -0.61", "C -3.07 1.77 -0.23", "C -0.63 -3.92 0.14", "C -1.87 -1.84 -0.17", "C -0.66 -2.54 -0.17", "H -1.53 -0.31 -1.63", "H -0.49 1.48 -1.63", "H 1.53 0.31 -1.63", "H 0.50 -1.48 -1.64"], "top_of_the_path": ["Zr 0.10 0.18 0.35", "C -1.90 2.54 0.43", "C -0.74 1.98 1.03", "C -1.87 3.93 0.22", "C 0.60 -1.82 -0.60", "C 1.83 -2.46 -0.20", "C 2.08 0.34 1.03", "C 3.15 -0.38 0.43", "C 0.61 2.53 0.82", "C 1.89 1.80 0.82", "C 0.61 3.91 0.42", "C 3.06 -1.76 0.08", "C 4.34 0.35 0.22", "C 3.08 2.49 0.42", "C -3.09 -2.52 -0.46", "C -3.05 0.35 -0.20", "C -1.88 -0.39 -0.60", "C -3.06 1.77 0.09", "C -0.64 -3.93 -0.46", "C -1.88 -1.83 -0.66", "C -0.65 -2.55 -0.66", "H -1.22 0.16 -1.35", "H -0.92 1.27 1.89", "H 1.55 -0.16 1.89", "H 0.74 -0.98 -1.35"]}, "run_times": ["relaxation with r²SCAN+rVV10 in our DFT code (2 atoms): 4 s on 8 vCPUs (AMD EPYC).", "starting structures, relaxed by the learned potential PET-MAD-S 1.6 (74 atoms): 76 s on 4 vCPUs (AMD EPYC).", "r²SCAN+rVV10 relaxations in our DFT code, with searches for lower electronic states, 17 runs (74 to 75 atoms): 94 to 660 s each on 16 vCPUs (AMD EPYC, Intel Xeon).", "a search for resting places and paths, by the learned potential PET-MAD-S 1.6 (75 atoms): 1,305 s on 8 vCPUs (AMD EPYC).", "r²SCAN+rVV10 climbing elastic band in our DFT code, with a search for lower electronic states at its top, 3 runs (75 atoms): 679 to 2,573 s each on 16 vCPUs (AMD EPYC, Intel Xeon).", "single points in our DFT code, with searches for lower electronic states, by r²SCAN+rVV10, rev-vdW-DF2, RPBE, 5 runs (1 to 75 atoms): 148 to 690 s each on 16 vCPUs (AMD EPYC, Intel Xeon).", "HSE06+rVV10 single point in our DFT code, started from r²SCAN+rVV10's, with searches for lower electronic states, 3 runs (75 atoms): 32 to 56 s each on one H100.", "single points in our DFT code, with searches for lower electronic states, by r²SCAN+rVV10 (74 atoms): 216 s on 16 vCPUs (AMD EPYC).", "HSE06+rVV10 single point in our DFT code, started from r²SCAN+rVV10's, with searches for lower electronic states, 2 runs (1 to 74 atoms): 25 to 33 s each on one H200.", "r²SCAN+rVV10 single points of the free atom in our DFT code, from 2 starts of its spin, with searches for lower electronic states (1 atoms): 140 s on 8 vCPUs (AMD EPYC).", "rev-vdW-DF2 single points of the free atom in our DFT code, from 2 starts of its spin, with searches for lower electronic states (1 atoms): 121 s on 8 vCPUs (AMD EPYC).", "RPBE single points of the free atom in our DFT code, from 2 starts of its spin, with searches for lower electronic states (1 atoms): 100 s on 8 vCPUs (AMD EPYC).", "HSE06+rVV10 single points of the free atom in our DFT code, from 2 starts of its spin, with searches for lower electronic states (1 atoms): 246 s on 8 vCPUs (AMD EPYC).", "r²SCAN+rVV10 relaxation of the solid metal in our DFT code (2 atoms): 12 s on 8 vCPUs (AMD EPYC)."]}